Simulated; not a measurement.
{"formula": "Ba2InBiSb", "space_group": "P2_1/m", "property": "orbital make-up of the electronic states", "method": {"name": "r²SCAN+rVV10, with Löwdin's projections of the states", "program": "our DFT code", "known_error": "In our tests on 61 crystals, our DFT code and VASP agreed within 0.05 eV on a centre and 1 point on a share nine times in ten, but another choice of orbitals often changes a share by 10 to 60% of itself, and typically moves a centre by 0.1 eV, or by 0.3 for an early metal's d and 0.7 for a metal's p."}, "notes": ["Our DFT code projects the states on free atoms' orbitals, made orthogonal by Löwdin's method, and our own script averages over energy, so counts and shares are approximate.", "A shell's centre is the mean energy of the middle 80% of its filled states, over all its element's atoms, and its marks are the means around their 10% and 90% points. Its count includes its share of the bonds, so a formally empty shell has one too.", "Energies are from the Fermi level, and states are counted down to −17 eV. A shell may have gaps between its marks, so its centre is a mean and needn't be a level. Weight in a distant band can pull a mark far out, and the centre too.", "Densities of states are of both spins, and are converged to about 5%, except beside narrow peaks and in dips. Those at the Fermi level are averaged over about 0.1 eV, so beside a steep edge they take in its tail.", "The rest of the states lies in shells that aren't named, such as most elements' outer s, or in no orbital, as between the atoms. Most metals' empty p shells aren't projected on, so their neighbours' counts and shares take in part of that weight.", "The empty d shell of Ba is projected on for the shares, and not for the counts.", "The d shell of Ba is wide enough to take in part of the neighbours' states, so its weight at the Fermi level can be too high.", "These states are calculated without spin–orbit coupling, which would split Ba 5p, Bi 6p, In 5p and Sb 5p."], "structure": {"cell": {"a": 8.372, "b": 5.538, "c": 8.452, "beta": 91.54}, "sites": [["Ba", "2e", 0.0104, 0.25, 0.2546], ["Ba", "2e", 0.518, 0.25, 0.3116], ["In", "2e", 0.3308, 0.25, 0.9373], ["Bi", "2e", 0.7174, 0.25, 0.9154], ["Sb", "2e", 0.227, 0.25, 0.6116]], "relaxed_in": "r²SCAN+rVV10", "starting_structure": "a calculated one from the Alexandria database"}, "values": {"filled_shells": {"Ba 5p": {"electrons_per_atom": 6.0, "centre_eV": -14.52, "lower_mark_eV": -14.7, "upper_mark_eV": -14.3}, "In 5s": {"electrons_per_atom": 1.4, "centre_eV": -5.61, "lower_mark_eV": -9.2, "upper_mark_eV": -1.5}, "In 5p": {"electrons_per_atom": 2.0, "centre_eV": null, "lower_mark_eV": null, "upper_mark_eV": -1.2}, "Bi 6s": {"electrons_per_atom": 1.8, "centre_eV": -11.02, "lower_mark_eV": -11.4, "upper_mark_eV": -7.6}, "Bi 6p": {"electrons_per_atom": 4.0, "centre_eV": -2.4, "lower_mark_eV": -5.1, "upper_mark_eV": -1.1}, "Sb 5s": {"electrons_per_atom": 1.7, "centre_eV": -9.16, "lower_mark_eV": -9.4, "upper_mark_eV": -7.2}, "Sb 5p": {"electrons_per_atom": 4.6, "centre_eV": -2.09, "lower_mark_eV": -3.9, "upper_mark_eV": -1.4}}, "states_at_the_fermi_level_per_eV_per_atom": 0.18, "mean_states_per_eV_per_atom_in_ranges_from_the_fermi_level": {"−1.5 to 0 eV": 0.32, "−0.3 to 0 eV": 0.14, "0 to 0.3 eV": 0.25, "0 to 1.5 eV": 0.65}, "shares_at_the_fermi_level_percent": {"Ba 5d": 33, "Bi 6p": 21, "In 5p": 16, "In 5s": 14, "Sb 5p": 6, "Bi 6s": 3, "the rest": 7}, "states_at_the_fermi_level_per_eV_per_atom_of_its_element": {"Ba 5d": 0.15, "In 5s": 0.12, "In 5p": 0.14, "Bi 6s": 0.022, "Bi 6p": 0.19, "Sb 5s": 0.003, "Sb 5p": 0.057}}, "ground_state": {"method": "r²SCAN+rVV10", "program": "our DFT code", "energy_above_hull_meV_per_atom": 55, "magnetic_order": "none"}, "notes_on_the_results": {"notes": ["Part of In 5p lies far down, among the s bands, which pull its lower mark down to −11.3 eV, and can pull its centre too, which comes out at −3.85 eV, so neither is given as a value.", "Within 1.5 eV of the Fermi level the density of states, per eV and atom and averaged over about 0.1 eV, is highest (1.13) at the lower end of that range. Within 1.5 eV of the Fermi level it is lowest (0.12) at −0.40 eV."]}, "run_times": {"this_property": ["Our DFT code, r²SCAN+rVV10 single point with density of states, 2 runs (10 atoms, 175 k-points, 768-point k-mesh for the density of states): 68 to 72 s each on 16 vCPUs (AMD EPYC).", "Of these, the runs added for the analysis of the shells (methods run: r²SCAN+rVV10) used 19 vCPU-minutes.", "Of these, the runs added for the analysis of the Fermi level (methods run: r²SCAN+rVV10) used 18 vCPU-minutes.", "A calculation may also rest on runs that weren't added for it."]}}